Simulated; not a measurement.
{"material": "amorphous Ga₃₉Zn₃₉In₂₂ oxide", "nominal_atomic_percent": {"Ga": 16.92, "In": 9.54, "O": 56.62, "Zn": 16.92}, "how_its_cells_were_made": "The learned potential PET-MAD-S 1.6 cooled 6 melts of about 98 atoms (starting temperature 3300 to 3500 K) at 72 to 76 K/ps, with its pressure corrected to DFT's, to 45% of their starting temperature, and then to 300 K in a few ps. VASP, in r²SCAN+rVV10 without spin, then relaxed each glass's atoms and volume at 0 K. Springs kept the hot anions from pairing. So fast a quench leaves more disorder than a real glass has, and the composition may really crystallise or unmix.", "cell": "Number 4 of 6. One cell's values scatter about the glass's.", "atoms_in_the_cell": {"Ga": 17, "In": 9, "O": 56, "Zn": 17}, "structure": {"method": "A learned potential's quench, last relaxed in r²SCAN+rVV10 by our DFT code.", "cubic_cell_side_angstrom": 10.784, "positions_angstrom": {"Ga": [[6.34, 9.15, 0.53], [1.35, 6.42, 2.09], [5.08, 9.36, 3.37], [3.2, 4.94, 7.54], [8.59, 1.99, 4.02], [8.72, 5.5, 5.44], [4.65, 6.34, 1.78], [10.58, 4.65, 0.25], [4.94, 1.71, 5.65], [0.19, 5.1, 7.9], [3.02, 1.44, 1.03], [10.52, 8.34, 3.77], [3.57, 9.76, 10.0], [0.24, 0.0, 5.6], [9.83, 8.17, 7.0], [1.27, 5.5, 5.15], [8.52, 3.17, 9.52]], "In": [[5.3, 3.71, 10.47], [6.05, 1.45, 2.44], [3.08, 1.94, 8.55], [6.43, 0.39, 8.51], [7.49, 10.4, 5.17], [7.95, 4.2, 2.13], [0.77, 2.92, 2.98], [6.12, 8.03, 6.68], [2.41, 7.82, 7.36]], "O": [[3.22, 6.35, 8.75], [1.07, 1.14, 4.36], [1.92, 3.89, 4.4], [9.29, 4.5, 8.36], [7.07, 10.6, 10.34], [5.37, 5.66, 0.25], [2.85, 10.35, 0.86], [9.57, 3.22, 3.16], [6.24, 1.69, 6.93], [1.53, 0.95, 9.47], [4.67, 3.48, 5.34], [3.58, 2.61, 10.56], [8.99, 5.4, 0.82], [5.68, 7.82, 2.23], [2.77, 6.05, 6.07], [0.82, 6.81, 3.84], [2.94, 6.79, 1.3], [8.13, 0.41, 3.11], [7.19, 9.74, 7.13], [0.74, 5.4, 9.69], [4.2, 8.76, 6.87], [9.02, 1.05, 5.52], [0.42, 7.49, 0.87], [0.49, 9.66, 2.77], [6.9, 3.93, 9.16], [6.41, 8.62, 4.62], [7.89, 5.67, 3.76], [3.28, 1.29, 6.41], [0.92, 4.66, 1.74], [3.39, 9.61, 3.98], [5.66, 10.3, 1.88], [4.35, 0.31, 8.99], [4.89, 5.13, 3.12], [7.01, 2.91, 3.71], [9.85, 2.97, 10.78], [6.07, 6.48, 7.97], [7.86, 8.21, 0.05], [4.34, 3.69, 8.22], [5.64, 0.46, 4.46], [10.43, 4.91, 5.8], [4.91, 8.56, 10.29], [10.15, 10.38, 0.32], [8.44, 7.06, 6.49], [9.89, 9.46, 8.28], [6.72, 2.89, 1.01], [1.51, 9.63, 6.52], [8.98, 8.24, 2.75], [8.39, 1.5, 8.8], [1.64, 3.88, 7.45], [2.06, 8.81, 9.4], [0.43, 6.95, 7.34], [9.93, 9.2, 5.33], [7.31, 4.56, 6.17], [3.94, 1.98, 2.58], [1.26, 1.56, 1.57], [0.42, 1.26, 6.97]], "Zn": [[9.23, 7.32, 0.95], [7.72, 5.59, 8.06], [5.02, 6.81, 9.52], [8.76, 9.72, 9.82], [6.11, 3.57, 7.33], [3.32, 10.15, 5.86], [9.36, 10.22, 2.05], [7.29, 7.44, 3.28], [9.42, 1.59, 7.33], [2.08, 10.71, 3.13], [6.15, 4.56, 4.55], [0.86, 10.32, 8.38], [0.11, 1.36, 10.71], [1.94, 6.88, 10.21], [3.74, 3.66, 3.61], [1.68, 2.46, 5.93], [1.04, 9.4, 0.74]]}}, "density": {"method": "The volume that VASP's r²SCAN+rVV10 gave after the learned potential's quench.", "known_error": "It was 4% from the measured density (root mean square) in 45 oxide glasses and dense films.", "g_per_cm3": 5.6}, "thermal_conductivity": {"method": "Calculated by the harmonic theory of Allen and Feldman, in r²SCAN+rVV10 without spin, by our plane-wave PAW DFT code. That relaxed the cell's atoms again at its volume, to 0.003 eV/Å, and found its force constants by perturbation theory, at 500 eV and Γ. They were interpolated to 4×4×4 wavevectors, with the long-ranged forces of the Born charges. A mode's diffusivity sums its couplings to the others by the heat flux, and we gave that sum's delta function a Gaussian's standard deviation of 0.98 meV, which is four spacings of the lower half of the modes. The modes have Bose–Einstein statistics, and the structure is frozen at every temperature. Anharmonicity, the long free paths of sound waves, any electrons' heat and a film's interfaces are left out.", "known_error": "It usually reads low, and it failed its check on films. For about 55 bulk oxide glasses at room temperature, it gave a median 0.8 of the measured value, and 0.65 to 1.1 for eight in ten. About a quarter of those were measured as diffusivities, which we multiplied by our own heat capacities. For 19 oxide and nitride films the median was 0.8 too, but that range was 0.5 to 1.6, and it predicted the changes between one laboratory's films no better than assuming none. In–Zn and In–Ga–Zn oxides read 0.45 to 0.75, and no oxide of Hf or Zr could be checked. Other temperatures are nearly unchecked, and the cold values can be much lower still, as Si₃N₄'s was at 100 K.", "at_300_k_w_per_m_k": 0.757, "along_x_y_and_z_at_300_k_w_per_m_k": [0.749, 0.765, 0.756], "by_temperature_w_per_m_k": {"100 K": 0.456, "150 K": 0.581, "200 K": 0.662, "250 K": 0.718, "300 K": 0.757, "400 K": 0.805, "500 K": 0.831, "600 K": 0.846}}, "dielectric_response": {"method": "Perturbation theory in r²SCAN+rVV10 by our DFT code, on a shifted 2×2×2 mesh, with the ions' part from the harmonic modes at Γ. One soft mode can dominate that part in a cell.", "known_error": "These weren't themselves checked against measurements. In 356 oxide cells both constants were a median 2% above those of a method in VASP, whose static constant erred by about 25% against measured oxides. That one was 1.6 to 1.8 times too high for five of nine films with much La or Zr, and only 0.4 to 0.6 of the four highest measured constants, those of Nb₂O₅, SrTa₂O₆, LaLuO₃ and a bismuth borate.", "electronic_dielectric_constant": 3.93, "static_dielectric_constant": 13.0, "mean_born_charges_e": {"Ga": 2.84, "In": 3.17, "O": -2.02, "Zn": 2.12}}, "run_times": ["r²SCAN+rVV10 relaxation, perturbation theory with a field and Allen–Feldman sums in our DFT code (99 atoms): 576 s on 16 vCPUs (AMD EPYC)."]}